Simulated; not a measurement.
{"formula": "AuInAs2", "space_group": "P2/m", "property": "orbital make-up of the electronic states", "method": {"name": "r²SCAN, with Löwdin's projections of the states", "program": "our DFT code", "known_error": "In our tests on 61 crystals, our DFT code and VASP agreed within 0.05 eV on a centre and 1 point on a share nine times in ten, but another choice of orbitals often changes a share by 10 to 60% of itself, and typically moves a centre by 0.1 eV, or by 0.3 for an early metal's d and 0.7 for a metal's p."}, "notes": ["Our DFT code projects the states on free atoms' orbitals, made orthogonal by Löwdin's method, and our own script averages over energy, so counts and shares are approximate.", "A shell's centre is the mean energy of the middle 80% of its filled states, over all its element's atoms, and its marks are the means around their 10% and 90% points. Its count includes its share of the bonds, so a formally empty shell has one too.", "Energies are from the Fermi level, and states are counted down to −12 eV, or −17 for In 5s, In 5p, As 4s and As 4p. A shell may have gaps between its marks, so its centre is a mean and needn't be a level. Weight in a distant band can pull a mark far out, and the centre too.", "Densities of states are of both spins, and are converged to about 5%, except beside narrow peaks and in dips. Those at the Fermi level are averaged over about 0.1 eV, so beside a steep edge they take in its tail.", "The rest of the states lies in shells that aren't named, such as most elements' outer s, or in no orbital, as between the atoms. Most metals' empty p shells aren't projected on, so their neighbours' counts and shares take in part of that weight.", "These states are calculated without spin–orbit coupling, which would split Au 5d and In 5p."], "values": {"filled_shells": {"Au 5d": {"electrons_per_atom": 9.5, "centre_eV": -5.29, "lower_mark_eV": -6.4, "upper_mark_eV": -3.8}, "In 5s": {"electrons_per_atom": 1.5, "centre_eV": -4.69, "lower_mark_eV": -8.1, "upper_mark_eV": -1.2}, "In 5p": {"electrons_per_atom": 1.5, "centre_eV": null, "lower_mark_eV": null, "upper_mark_eV": -0.7}, "As 4s": {"electrons_per_atom": 1.7, "centre_eV": -11.08, "lower_mark_eV": -13.4, "upper_mark_eV": -4.5}, "As 4p": {"electrons_per_atom": 3.5, "centre_eV": -3.72, "lower_mark_eV": -7.6, "upper_mark_eV": -1.1}}, "states_at_the_fermi_level_per_eV_per_atom": 0.38, "mean_states_per_eV_per_atom_in_ranges_from_the_fermi_level": {"−1.5 to 0 eV": 0.3, "−0.3 to 0 eV": 0.31, "0 to 0.3 eV": 0.42, "0 to 1.5 eV": 0.4}, "shares_at_the_fermi_level_percent": {"As 4p": 42, "In 5p": 28, "Au 5d": 10, "In 5s": 7, "As 4s": 6, "the rest": 7}, "states_at_the_fermi_level_per_eV_per_atom_of_its_element": {"Au 5d": 0.14, "In 5s": 0.11, "In 5p": 0.42, "As 4s": 0.048, "As 4p": 0.32}}, "structure": {"cell": {"a": 4.654, "b": 3.933, "c": 5.102, "beta": 106.16}, "sites": [["Au", "1a", 0, 0, 0], ["In", "1g", 0.5, 0, 0.5], ["As", "2n", 0.2629, 0.5, 0.8226]], "relaxed_in": "r²SCAN", "starting_structure": "a calculated one from the Alexandria database"}, "ground_state": {"method": "r²SCAN", "program": "our DFT code", "energy_above_hull_meV_per_atom": 132, "magnetic_order": "none"}, "notes_on_the_results": {"notes": ["Part of In 5p lies far down, among the s bands, which pull its lower mark down to −12.5 eV, and can pull its centre too, which comes out at −4.89 eV, so neither is given as a value.", "Within 1.5 eV of the Fermi level the density of states, per eV and atom and averaged over about 0.1 eV, is highest (0.47) at the upper end of that range. Within 1.5 eV of the Fermi level it is lowest (0.24) at −0.45 eV.", "The remaining notes are on the crystal's structure and ground state.", "Another structure of this formula, one from Alexandria in space group C2/m, lies 78 meV per atom below the crystal."]}, "run_times": {"this_property": ["Our DFT code, r²SCAN single point with density of states (4 atoms, 504 k-points, 3,570-point k-mesh for the density of states): 18 s on 16 vCPUs (Intel Xeon)."]}}